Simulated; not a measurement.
{"formula": "CrNi6Cu", "space_group": "P4/mmm", "property": "magnetocrystalline anisotropy and orbital moments", "method": {"name": "r²SCAN with spin–orbit coupling, in the projected form, by second variation, summed by tetrahedra", "program": "dft", "known_error": "On 20 ferromagnetic metals in our tests, given their measured structures and orders, it had the measured easy direction for 16 and the anisotropy constant within a factor of two for 10, but another order can reverse its sign. r²SCAN has no unique form for spins that can tilt. On 60 random magnets with small cells, in the DFT code but with smearing, older PAW data and coarser k-meshes, the spin–orbit part in its multicollinear form, which we trust less, differed from the projected form's by a median of 21%, and had the other sign for 6. In the projected form, second variation came within 10% of self-consistent runs for 56 of the 58 of those that had both."}, "notes": ["The anisotropy is for 0 K, and includes the dipolar energy. We haven't tested the orbital moments against measurements.", "The remaining notes are on the crystal's structure and ground state.", "r²SCAN puts the magnetic metals Cr, Fe and Co too low in energy beside many of their compounds, so one that has been made can seem unstable, most of all where that element is among its competing phases.", "r²SCAN can give a metal moments that are too large, or that the real one lacks, and can choose the wrong order."], "caution": "Some of these results are doubtful; see the notes after them.", "values": {"anisotropy_constant_MJ_per_m3": -0.04, "anisotropy_energy_meV_per_magnetic_atom": -0.011, "easy_plane_at_right_angles_to": "c", "direction_is_clear_of_the_k_point_error": false, "orbital_moments_μB": {"spins along c": {"Cr": 0.013, "Ni1": 0.031, "Ni2": 0.052, "Ni3": 0.036, "Cu": 0.0}, "spins along a": {"Cr": 0.005, "Ni1": 0.022, "Ni2": 0.057, "Ni3": 0.035, "Cu": 0.002}}}, "structure": {"cell": {"a": 3.513, "c": 7.011}, "sites": [["Cr", "1a", 0, 0, 0], ["Ni", "1c", 0.5, 0.5, 0], ["Ni", "1d", 0.5, 0.5, 0.5], ["Ni", "4i", 0, 0.5, 0.2509], ["Cu", "1b", 0, 0, 0.5]], "relaxed_in": "r²SCAN", "starting_structure": "a calculated one from the Alexandria database"}, "ground_state": {"method": "r²SCAN", "program": "dft", "energy_above_hull_meV_per_atom": 31, "magnetic_order": "ferrimagnetic"}, "notes_on_the_results": {"notes": ["In the calculated order, spins are parallel out to 3.51 Å, and opposed in all of the Cr–Ni2 pairs at 4.30 Å and in none of the Cr–Cr pairs at 4.97 Å. That leaves out the Ni atoms with smaller moments. An element's sites are numbered as they come in the structure. The real crystal's pattern can be another.", "Spin–orbit coupling is added to the collinear state by second variation. In r²SCAN the spin moments within atomic spheres are Cr −2.39, Ni1 0.20, Ni2 0.67, Ni3 0.48, Cu 0.03 μB. The magnetic atoms are taken to be those of Cr and Ni2.", "The spins come out lying in the plane at right angles to c. Along c they cost 0.0109 meV per magnetic atom more, so K = −0.040 MJ/m³, to within about 0.049 from the k-points and how they are summed. K is too near its error, so which direction is easier isn't settled.", "In meV per magnetic atom, the energy along a less that along c is made of −0.0048 from spin–orbit coupling in second variation with smearing, +0.0187 from removing the smearing and −0.0249 from the dipolar fields between the atoms (without a sample's shape). Half the change in each element's spin–orbit energy is Cr −0.0418, Ni +0.0504, Cu −0.0159. That splits what two elements cause together equally between them, and would add up to the first part if second order were exact. The shares leave out what removing the smearing adds, so they are at best a rough guide to which element causes the anisotropy.", "Orbital moments are means over a site's atoms, projected on orthogonalised (Löwdin) atomic orbitals, in second variation, and positive where parallel to the atom's spin.", "The elements' parts nearly cancel, so second variation may be far off a self-consistent result.", "The dipolar part is summed over the spin density of the run without spin–orbit coupling. It leaves out each atom's field on itself, taking an atom to be all the points that lie nearest to it. With touching spheres as the atoms, it would be −0.0247 meV per magnetic atom, in place of −0.0249.", "In its projected form, r²SCAN sees the spin density only along the direction that is being tested, so a tilt of the spins away from that direction has no exchange field.", "By the DFT code's own check, second variation's spin–orbit part may be off even in sign, through terms of higher order in the coupling or too coarse a k-mesh.", "The finest k-mesh has 3,456 points. The directions' energies are summed on it by tetrahedra, which have no smearing but converge more slowly with the k-mesh. The density, the spin and orbital moments and the elements' shares have a Gaussian smearing of 0.1 eV. The PAW data and the cutoff, of 528 eV, are the defaults of the DFT code."]}, "run_times": {"this_property": ["r²SCAN single point (8 atoms, 432 k-points, spin-polarised): 79 s on 4 vCPUs (Intel Xeon).", "NumPy and SciPy, dipolar sum over the spin density: 13 s on 4 vCPUs (Intel Xeon).", "r²SCAN single point with force-theorem magnetic anisotropy, continued from the converged state (8 atoms, 432 k-points, 3,456-point k-mesh for the non-self-consistent bands, spin-polarised): 15 min on 4 vCPUs (Intel Xeon).", "Together these used 65 vCPU-minutes."]}}